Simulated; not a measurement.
{"step": "IrCl(CO)3* + AlI3* → Ir(CO)3* + AlClI3*", "face": "IrAl(110)", "about": "Part of a network of reactions for the thermal atomic layer deposition of IrAl on itself. The slab was cut from the crystal at rev-vdW-DF2's lattice (a = 3.006 Å), and is 6.5 Å thick, with its lowest 50% of atoms held and Al and Ir outermost. In rev-vdW-DF2 it had the lowest surface energy, by only 1 to 3%, of 8 endings of 5 low-index faces that aren't polar, each in its smallest cell, at chemical potentials midway between those of the film's equilibria with its two neighbouring solids. In rev-vdW-DF2's tests of this slab with Cl, CO and an adatom, a finer k-mesh than the energies' moved an energy of adsorption by up to 0.04 eV (2.2%), a wider cell (where the site was the same) by 0.02 eV (1.0%), and more held layers by 0.08 eV (4.1%), where the percentages are of those energies' mean size.", "method": "Plane-wave PAW DFT in our DFT code. rev-vdW-DF2 made the structures and vibrations, from starts that learned potentials proposed, and r²SCAN+rVV10, optB88-vdW and RPBE are single points on those structures. optB88-vdW is close kin to rev-vdW-DF2, so their agreement shows little, and RPBE has no dispersion, so it binds large fragments too weakly. A star marks what is adsorbed. Each fragment is alone in its cell on a clean face, where a film that grows is crowded and rough. Energies are electronic, with no zero-point energy unless they say so. The slab is Al56Ir56, with its lowest 56 atoms held, in a cell of 1.79 nm² by 25 Å, with a dipole correction. Its k-mesh is 2×2 shifted for structures and 2×2 shifted for energies, which are extrapolated from a Gaussian smearing of 0.2 eV. Each energy had a search for lower electronic states. rev-vdW-DF2's also tested for a magnet, and the other methods have spin only where it found one. Wavenumbers are with the slab held still, so by the reduced mass the stretch of a bond to one of its atoms is too low, by up to about half where that atom is much the lighter. Reactants and products are each at their lowest found, and apart, from runs that aren't among those timed here. For a metal complex that any cycle doses, a whole silane, H2, O2, O3 and N2O, that is only among the forms in which it lands from the gas. Atoms count as bonded within 1.22 times the sum of their covalent radii plus 0.1 Å, and hollows of different stacking aren't told apart.", "search": "The learned potential PET-MAD began 36 scans and 80 guesses with the bonds half made, and refined the lowest. Another learned potential climbed from 32 copies of the lowest tops. DFT tried 1 of the lowest paths, and a lower one may exist. Moves between sites and conformers are taken to be faster than the step. One calculator jumped between all these structures, which is the likely cause of any warning on its trajectory's energy.", "known_errors": ["Against 15 barriers of small molecules on Ru, Rh, Ir and NiAl, derived from measurements (three are those of functionals that match molecular beams, one of them RPBE), the mean absolute error was 0.41 eV (46% of the mean size) in rev-vdW-DF2, 0.50 (55%) in r²SCAN+rVV10, 0.35 (39%) in optB88-vdW and 0.16 (18%) in RPBE. On average rev-vdW-DF2 put the 7 from the gas 0.56 eV (77%) too low, the 5 splittings on the surface 0.29 eV (31%) too low and the 3 recombinations 0.28 eV (22%) too high. In rev-vdW-DF2, 29 differences between them of over 0.2 eV (0.87 on average) were 58% off, and 86% had the right sign. So rev-vdW-DF2 missed our pass mark (0.2 eV and 25%, with differences under 50% off and 85% right in sign). RPBE met it. Trends between faces are barely tested. No measured case had a halogen, a precursor or a large ligand, or was on Mo or a silicide.", "In all 26 whole reactions that were checked against tabulated enthalpies (of metal halides, carbonyls and RuO₄), all four methods put the way from the gaseous precursor to the film too far uphill, by a mean 1.6 to 1.9 eV a molecule (47% to 57% of the mean size). Their spread doesn't show this error, and how it's shared among the steps is unknown.", "A random 162 steps were searched again on PET-MAD alone, about three times as hard and from another seed. In rev-vdW-DF2 its top was over 0.1 eV lower (about 14% of a typical barrier) in 24, and that much higher in 11. Only 10 of the lower ones were converged saddles that lead to the products, and those were at most 0.5 eV lower.", "As a test of the program alone, VASP made r²SCAN+rVV10 single points on the same structures for 1099 steps of smaller fragments without spin. Its barriers differed from our DFT code's by a mean 0.004 eV (0.6% of their mean size), and by at most 0.03."], "outcome": "On the lowest proposed path DFT couldn't converge this step's saddle, so the barrier is only an estimate, which may be too high or too low. The top is no stationary point: DFT relaxed it with its reacting coordinates held where PET-MAD's path was highest, and with springs on any other bond within the adsorbate that was about to part. Its distances from the slab were held too, as a first relaxation slid away from that point or was otherwise unsound. ", "reaction_energy_eV": {"rev-vdW-DF2": -0.84, "r²SCAN+rVV10": -0.91, "optB88-vdW": -0.81, "RPBE": -0.91, "range": "0.10 eV, 12% of their mean size (0.10 eV without RPBE)", "signs": "agree"}, "in_rev-vdW-DF2": {"apart": {"IrCl(CO)3*": "Ir to 1 Al and 2 Ir; C to 1 Al and 1 Ir; O to 1 Al; C to 1 Ir; Cl to 1 Al and 1 Ir", "AlI3*": "Al to 1 Al and 1 Ir; I to 1 Ir; I to 1 Al and 1 Ir", "AlClI3*": "Al to 2 Al and 2 Ir; I to 1 Al and 2 Ir (×2); I to 1 Al", "Ir(CO)3*": "Ir to 2 Al and 2 Ir; C to 1 Ir (×2)"}, "at_the_top": {"bonds_to_the_slab_Å": {"Ir1–Al(s)": [2.39, 3.04], "Ir1–Ir(s)": [2.68], "C2–Ir(s)": [2.04], "C4–Ir(s)": [2.04], "Cl8–Al(s)": [2.44], "Al9–Ir(s)": [2.42], "Al9–Al(s)": [3.11], "I10–Ir(s)": [2.83], "I10–Al(s)": [2.86, 3.04], "I12–Ir(s)": [2.71]}, "own_bonds_Å": {"Ir1–C2": 1.99, "C2–O3": 1.19, "Ir1–C4": 2.13, "C4–O5": 1.18, "Ir1–C6": 1.89, "C6–O7": 1.16, "Cl8–Al9": 2.46, "Al9–I10": 3.15, "Al9–I11": 2.52, "Al9–I12": 2.75}, "bader_charge_e": -1.12, "bader_charges_e": {"Ir1": -0.21, "C2": 0.78, "O3": -1.1, "C4": 0.81, "O5": -1.08, "C6": 0.93, "O7": -1.09, "Cl8": -0.78, "Al9": 1.98, "I10": -0.37, "I11": -0.63, "I12": -0.37}, "work_function_eV": {"clean": 5.18, "with_it": 5.6}, "d_band_centre_of_the_bonded_atoms_when_clean_eV": -1.7, "largest_move_of_a_slab_atom_Å": 0.29, "wavenumbers_cm-1": "42i 38i 23 31 37 45 49 50 63 65 76 84 93 100 116 124 126 127 137 216 222 226 236 327 367 386 396 399 427 451 470 500 508 1773 1794 1994", "structure_Å": "Ir1 0.00 0.00 1.88; C2 -1.70 1.04 1.91; O3 -2.29 1.63 2.75; C4 0.97 1.90 1.97; O5 1.33 2.43 2.96; C6 0.57 -0.87 3.45; O7 0.84 -1.47 4.40; Cl8 -2.99 -3.66 2.18; Al9 -4.27 -1.56 2.15; I10 -5.89 1.13 2.31; I11 -3.61 -0.97 4.51; I12 -6.62 -2.93 2.55; Al(s) 1.04 -0.35 -0.25; Al(s) -1.48 -1.92 0.05; Ir(s) -1.66 0.72 -0.10; Ir(s) 0.90 2.31 -0.02; Al(s) -4.00 -3.76 -0.04; Ir(s) -4.00 -1.14 -0.21; Al(s) -6.46 -0.30 -0.10; Al(s) -4.06 1.50 -0.09; Ir(s) -6.51 2.36 -0.16; Ir(s) -6.48 -2.91 -0.15"}}, "notes": ["Whatever has over nine atoms other than H is in a wider cell than the rest. Each energy is taken against its own cell's clean slab."], "doubts": ["Some of these results are doubtful; see the notes after them."], "notes_on_the_results": {"doubts": ["AlClI3* is 0.86 eV higher in rev-vdW-DF2 in the lowest pose found with no bond past the usual limit."]}, "run_times": ["a search for a fragment's poses with the learned potential PET-MAD (120 atoms): 2,217 s on 16 vCPUs (Intel Xeon).", "a search for a step's saddles with the learned potential PET-MAD (124 atoms): 2,905 s on 16 vCPUs (AMD EPYC).", "rev-vdW-DF2 search for a saddle and its ends in our DFT code, with the learned potential PET-MAD choosing the steps (124 atoms): 1,282 s on 16 vCPUs (AMD EPYC).", "rev-vdW-DF2 relaxation of a slab in our DFT code (112 atoms): 81 s on 16 vCPUs (AMD EPYC).", "rev-vdW-DF2 single point on a slab in our DFT code, with a search for lower electronic states, 3 runs (112 to 124 atoms): 57 to 543 s each on 16 vCPUs (AMD EPYC, Intel Xeon).", "r²SCAN+rVV10 single point on a slab in our DFT code, with a search for lower electronic states, 2 runs (112 to 124 atoms): 221 to 245 s each on 16 vCPUs (AMD EPYC).", "optB88-vdW single point on a slab in our DFT code, with a search for lower electronic states, 2 runs (112 to 124 atoms): 62 to 75 s each on 16 vCPUs (AMD EPYC).", "RPBE single point on a slab in our DFT code, with a search for lower electronic states, 2 runs (112 to 124 atoms): 38 to 50 s each on 16 vCPUs (AMD EPYC).", "searches for saddles and their ends with a learned potential, and not DFT (124 atoms): 41 s on one shared H100.", "rev-vdW-DF2 relaxation of a held top in our DFT code, with the learned potential PET-MAD choosing the steps (124 atoms): 124 s on 16 vCPUs (AMD EPYC).", "rev-vdW-DF2 force constants of an adsorbate by finite differences in our DFT code, 2 runs (124 atoms): 1,002 to 1,335 s each on 16 vCPUs (AMD EPYC, Intel Xeon)."]}